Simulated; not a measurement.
{"formula": "La6TeO12", "space_group": "R-3", "property": "refractive index and optical absorption", "method": {"name": "r²SCAN by independent particles, moved to HSE06's gap, without excitons, local fields, phonons or spin–orbit coupling", "program": "dft", "known_error": "In our tests on 54 crystals with direct gaps over 1.2 eV, it missed the refractive index measured below the gap by 3% on average, while Abbe numbers were about a quarter too high, and absorption near the edge was often only half the measured."}, "notes": ["If p, d or f levels of Te form a band edge, spin–orbit coupling mixes them, which can brighten a weak or forbidden transition, though not one that parity forbids, and can shrink the spread between polarisations. r²SCAN misplaces the f levels of La, so the transitions from or to them are unreliable.", "Coordinates of k are in the reciprocal axes of the conventional cell.", "The remaining notes are on the crystal's structure and ground state.", "The gap in r²SCAN is typically 20 to 30% too narrow, by our tests."], "structure": {"cell": {"a": 10.354, "c": 9.928}, "sites": [["La", "18f", 0.0462, 0.2537, 0.649], ["Te", "3a", 0, 0, 0], ["O", "18f", 0.0364, 0.2278, 0.4049], ["O", "18f", 0.0415, 0.176, 0.8932]], "relaxed_in": "r²SCAN", "starting_structure": "a calculated one from the Open Quantum Materials Database"}, "values": {"refractive_index_at_long_wavelengths": 1.96, "electronic_permittivity": 3.85, "refractive_index_at_589_nm": 2.0, "refractive_index_at_589_nm_by_polarisation": {"across c": 2.0, "along c": 1.99}, "birefringence_at_long_wavelengths": 0.014, "birefringence_at_589_nm": 0.014, "abbe_number": 39, "onset_of_direct_absorption_at_1_per_μm_eV": 4.78, "onset_above_band_gap_eV": 0.2, "onset_of_direct_absorption_at_10_per_μm_eV": 5.95, "direct_absorption_at_589_nm_per_μm": 0, "efficiency_of_an_ideal_solar_cell_0.5_μm_thick_by_direct_absorption_percent": 0.0}, "ground_state": {"method": "r²SCAN", "program": "dft", "energy_above_hull_meV_per_atom": 0, "magnetic_order": "none"}, "notes_on_the_results": {"notes": ["Every transition is moved up by 1.01 eV, which makes the least direct gap 4.72 eV, as in HSE06. The band gap in HSE06 is 4.58 eV, and without phonons nothing is absorbed between the two.", "The transition across r²SCAN's least direct gap, at a point near k = (0.08, 0.03, 0), is weak: its Kane energy 2|p|²/m is 0.26 eV, as a mean over polarisations (0.00 across c and 0.76 along c). The first transition at that point whose mean Kane energy is 1 eV or more lies 2.35 eV higher.", "Some polarisation reaches 1 per μm at 4.72 eV, and at 5.17 eV all of them do, a spread of 0.45 eV. By axis, it is first reached at 5.17 eV across c and 4.72 eV along c.", "Up to 12 eV, the mean ε₂, smoothed, has a peak of 6.1 at 9.8 eV.", "The onsets share the error of HSE06's gap. In our tests on crystals other than halides to which it gave 4 to 6 eV, HSE06 missed 14 measured band gaps by 0.4 eV on average, nearly always too narrow, and 28 edges of absorption by as much, either way."]}, "run_times": {"this_property": ["HSE06 single point with band energies (19 atoms, 3×3×3 k-mesh, bands at 5 k-points): 26 s on 16 vCPUs (AMD EPYC).", "r²SCAN single point with independent-particle optics, 2 runs (19 atoms, 4×4×4 k-mesh): 24 s (1 k-point for the optics, 108 empty bands) and 7.5 min (135 empty bands) on 4 vCPUs (AMD EPYC).", "Together these used 39 vCPU-minutes."]}}